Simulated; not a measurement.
{"formula": "NaAg2TcBr8", "space_group": "P2/m", "property": "magnetic ordering temperature, exchange couplings and magnons", "method": {"name": "r²SCAN linear response, with a classical Monte Carlo", "program": "The DFT code and UppASD 6.0.2"}, "notes": ["These values belong to the calculated collinear order, which may well not be the real one, and another order would have others.", "The spins are turned slightly, with all the electrons free to relax, and the energy is mapped on E = −Σ J e·e over pairs of unit vectors, so a positive J favours parallel spins.", "The model leaves out anisotropy, which can hold a collinear order against a small gain.", "The Curie–Weiss temperature is much rougher than an ordering temperature, and can have the wrong sign where couplings compete.", "A coupling's neighbours are the number of such pairs that an atom of its first site has, on average.", "The remaining notes are on the crystal's structure and ground state.", "Without a U, r²SCAN+rVV10 can turn an insulating oxide or halide with moments into a metal.", "r²SCAN+rVV10 can give a metal moments that are too large, or that the real one lacks, and can choose the wrong order."], "caution": "Some of these results are doubtful; see the notes after them.", "values": {"neel_temperature_K": null, "mean_field_temperature_K": null, "curie_weiss_temperature_K": -31, "model_keeps_the_order": false, "magnon_bandwidth_meV": null, "mean_spins_with_what_they_induce_μB": {"Tc": 2.76}, "chief_couplings": [{"pair": "Tc–Tc", "distance_Å": 6.59, "neighbours": 2, "spins": "opposed", "J_meV": 0.06}, {"pair": "Tc–Tc", "distance_Å": 6.86, "neighbours": 2, "spins": "parallel", "J_meV": -0.77}, {"pair": "Tc–Tc", "distance_Å": 7.3, "neighbours": 2, "spins": "opposed", "J_meV": -1.93}, {"pair": "Tc–Tc", "distance_Å": 10.33, "neighbours": 4, "spins": "opposed", "J_meV": -0.28}, {"pair": "Tc–Tc", "distance_Å": 10.5, "neighbours": 4, "spins": "parallel", "J_meV": 0.27}, {"pair": "Tc–Tc", "distance_Å": 10.8, "neighbours": 4, "spins": "opposed", "J_meV": -0.24}, {"pair": "Tc–Tc", "distance_Å": 12.54, "neighbours": 2, "spins": "opposed", "J_meV": -0.34}, {"pair": "Tc–Tc", "distance_Å": 14.85, "neighbours": 4, "spins": "opposed", "J_meV": -0.2}]}, "structure": {"cell": {"a": 6.857, "b": 7.956, "c": 6.59, "beta": 114.29}, "sites": [["Na", "1a", 0, 0, 0], ["Ag", "2j", 0.5, 0.2279, 0], ["Tc", "1b", 0, 0.5, 0], ["Br", "2m", 0.2436, 0, 0.7277], ["Br", "2n", 0.2301, 0.5, 0.781], ["Br", "4o", 0.237, 0.2812, 0.2596]], "relaxed_in": "r²SCAN+rVV10", "starting_structure": "a calculated one from the Alexandria database"}, "ground_state": {"method": "r²SCAN+rVV10", "program": "dft", "energy_above_hull_meV_per_atom": 11, "magnetic_order": "antiferromagnetic"}, "notes_on_the_results": {"notes": ["An oxide or a halide without a gap is often a false metal, whose couplings can be far from the real crystal's.", "In this calculation it is a metal.", "All of one atom's couplings add up to: Tc +6.20 meV. In such a sum each counts as positive where it favours this order. The model fades them out between 12 and 24 Å, and each sum is of the faded ones, though the chief couplings are given whole. In the model, parallel spins lie 7.1 meV per spin above this order, with the structure held.", "Cooled in UppASD, the model ends in another collinear order, 0.44 meV per spin below this order. That gain is 12.4% of the cooled state's energy. In that state the Tc–Tc pairs at 6.86 Å that are parallel in this order have a mean cosine of −1.00, and the Tc–Tc pairs at 10.80 Å that are opposed in this order have a mean cosine of +1.00.", "In a classical Monte Carlo (UppASD) the cooled state orders at 19 K, against 27 K in mean field. Since that state isn't the collinear order that was calculated, neither of its temperatures is given as a value. Couplings from small turns may not hold so far from the calculated order, so they suggest only that turning some spins would lower it.", "The response is on a k-mesh of 140 points, with a smearing of 0.1 eV.", "A metal's distant couplings converge slowly. In our test on 142 metals of up to 16 atoms, by the force theorem, a k-mesh 1.5 times as fine, with the couplings faded out by 36 Å, changed the mean-field temperature by a median 1%. It changed those stiffnesses and magnon speeds that we would give as values by a median 3%, and one in ten by over 14%, and it reversed the order's stability against small turns in 9 of the metals.", "The remaining notes are on the crystal's structure and ground state.", "The ground state's Fermi level lies about 0.2 eV below a gap of about 0.7 eV, with 2 holes between them for every 24 atoms."]}, "run_times": {"this_property": ["r²SCAN single point (24 atoms, 24 k-points, spin-polarised, light settings): 5 s on 16 vCPUs (AMD EPYC).", "r²SCAN single point with exchange couplings (24 atoms, 140 k-points, spin-polarised): 8.1 min on 16 vCPUs (Intel Xeon).", "UppASD, classical Heisenberg Monte Carlo temperature scan with the model's ground state (2 spins and 166 couplings per cell, supercells of some thousands of spins): 3.4 min on 2 vCPUs (AMD EPYC).", "Together these used 2.3 vCPU-hours."]}}